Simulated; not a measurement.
{"formula": "RbTiVBr6", "space_group": "C2/c", "property": "band gap", "method": {"name": "HSE06, without phonons or spin–orbit coupling", "program": "dft", "known_error": "In our tests on 44 magnetic insulators of 3d metals, HSE06 missed the measured gap, mostly an edge of absorption, by 0.7 eV on average, and was usually too wide."}, "notes": ["The least direct gap is taken within one spin.", "HSE06's band edges were sought on its k-mesh, at points where the ground state's bands lie at or near their edges, and where its own levels pointed to a narrower gap. So a place that symmetry doesn't fix is usually taken from those bands, and is only rough.", "HSE06 can hold up moments and open a false gap in a compound that is really a metal, as many with one d electron or a mixed valence are.", "Coordinates of k are in the reciprocal axes of the conventional cell.", "The remaining notes are on the crystal's structure and ground state.", "The crystal's structure is within 0.1 Å of space group P-31c.", "r²SCAN+U+rVV10 can choose the wrong magnetic order, or give one to a crystal that really has none.", "With a U, an order of the d orbitals can distort a crystal far more than it really does."], "caution": "The crystal's structure or ground state is in some doubt; see the notes after the results.", "values": {"band_gap_eV": 2.22, "gap_type": "indirect, but nearly direct", "valence_top_at": "near k = (0.25, 0.67, −0.17)", "conduction_bottom_at": "zone-boundary point k = (0.5, 0.5, 0)", "least_direct_gap_eV": 2.23, "least_direct_gap_at": "near k = (0.5, 0, 0.33)", "sizes_of_the_largest_moments_within_atomic_spheres_μB": {"V": 2.58, "Ti": 0.89}}, "structure": {"cell": {"a": 6.762, "b": 11.699, "c": 15.13, "beta": 90.14}, "sites": [["Rb", "4a", 0, 0, 0], ["Ti", "4e", 0, 0.3331, 0.25], ["V", "4e", 0, 0.6685, 0.25], ["Br", "8f", 0.1352, 0.4985, 0.3481], ["Br", "8f", 0.1788, 0.1845, 0.3483], ["Br", "8f", 0.1868, 0.1823, 0.85]], "relaxed_in": "r²SCAN+U+rVV10 (U = 1.4 eV on Ti and 1 eV on V)", "starting_structure": "a calculated one from the Alexandria database"}, "ground_state": {"method": "r²SCAN+U+rVV10", "program": "dft", "energy_above_hull_meV_per_atom": 40, "band_gap_eV": 1.24, "magnetic_order": "ferromagnetic", "kind_of_order_is_decided_in_this_method": false}, "notes_on_the_results": {"notes": ["At their nearest, the two edges' k-points lie 0.26 Å⁻¹ apart.", "Both edges belong to the majority spin.", "The remaining notes are on the crystal's structure and ground state.", "The crystal's relaxation began in space group P-31c with 18 atoms in the primitive cell, and didn't keep that symmetry.", "The magnetic order is undecided, since the lowest states are too close to rank with confidence.", "The gap depends on the order: in r²SCAN+U+rVV10 and on the same k-points, another state, with opposed spins and no net moment, has a gap that is 0.06 eV wider."]}, "run_times": {"this_property": ["HSE06 single point with band energies (18 atoms, 12 k-points, bands at 5 k-points, spin-polarised): 95 s on 16 vCPUs (Intel Xeon)."]}}